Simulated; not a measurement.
{"material": "amorphous Hf₅₁Al₃₆Zr₁₃ oxide", "nominal_atomic_percent": {"Al": 12.77, "Hf": 18.09, "O": 64.54, "Zr": 4.61}, "how_its_cells_were_made": "The learned potential PET-MAD-S 1.6 cooled 6 melts of about 100 atoms (starting temperature 4000 to 4500 K) at 88 to 99 K/ps, with its pressure corrected to DFT's, to 45% of their starting temperature, and then to 300 K in a few ps. VASP, in r²SCAN+rVV10 without spin, then relaxed each glass's atoms and volume at 0 K. Springs kept the hot anions from pairing. So fast a quench leaves more disorder than a real glass has, and the composition may really crystallise or unmix.", "cell": "Number 4 of 6. One cell's values scatter about the glass's.", "atoms_in_the_cell": {"Al": 12, "Hf": 18, "O": 64, "Zr": 5}, "structure": {"method": "A learned potential's quench, last relaxed in r²SCAN+rVV10 by our DFT code.", "cubic_cell_side_angstrom": 10.352, "positions_angstrom": {"Al": [[4.2, 2.68, 0.58], [3.77, 7.81, 0.34], [8.34, 5.01, 6.31], [1.46, 1.98, 4.62], [5.49, 8.5, 6.28], [7.93, 0.07, 9.16], [6.79, 2.78, 5.17], [5.02, 5.89, 6.62], [3.55, 0.13, 6.15], [1.67, 3.28, 1.71], [9.54, 8.3, 1.54], [0.55, 0.18, 7.25]], "Hf": [[6.65, 6.13, 1.74], [2.5, 7.89, 7.96], [1.29, 6.33, 2.41], [6.58, 3.74, 8.37], [3.84, 3.13, 6.44], [9.79, 7.55, 7.65], [1.04, 8.78, 4.74], [7.18, 2.57, 1.05], [10.27, 2.93, 7.7], [6.62, 9.46, 1.55], [1.51, 5.38, 5.75], [4.32, 7.8, 3.47], [4.82, 0.39, 8.92], [4.44, 0.87, 3.28], [2.48, 4.91, 8.93], [9.26, 4.2, 3.22], [9.35, 5.02, 10.3], [8.04, 0.22, 6.41]], "O": [[3.55, 1.09, 0.02], [0.42, 4.09, 9.28], [5.62, 2.31, 9.75], [7.91, 4.11, 4.77], [6.71, 0.58, 7.9], [3.31, 2.3, 2.33], [3.21, 9.15, 9.62], [0.23, 9.64, 0.99], [2.55, 4.76, 2.45], [8.5, 9.55, 2.67], [8.32, 8.79, 8.45], [8.33, 3.39, 7.29], [3.17, 6.26, 6.86], [0.26, 4.47, 1.54], [6.71, 5.27, 7.04], [2.39, 7.33, 4.18], [7.04, 9.02, 5.66], [3.81, 1.36, 7.45], [0.51, 1.71, 6.11], [7.93, 7.79, 0.86], [5.07, 7.16, 5.27], [5.43, 3.66, 1.59], [9.26, 0.85, 8.0], [1.08, 6.5, 8.52], [2.8, 3.71, 0.15], [8.15, 6.19, 3.24], [10.22, 7.93, 3.3], [6.44, 8.04, 3.09], [1.99, 9.72, 6.36], [6.65, 5.5, 10.02], [4.49, 9.47, 2.2], [8.74, 6.26, 8.78], [5.39, 2.48, 4.11], [0.94, 7.36, 6.23], [8.12, 0.68, 0.45], [0.54, 2.71, 3.3], [6.06, 1.03, 2.02], [3.14, 1.4, 4.97], [6.26, 9.55, 9.86], [9.75, 9.4, 5.99], [0.76, 9.09, 8.43], [0.94, 1.74, 1.0], [7.8, 1.39, 4.97], [1.25, 1.33, 8.53], [8.02, 4.53, 1.57], [5.48, 7.56, 0.67], [10.31, 6.81, 0.92], [0.98, 0.25, 3.78], [8.17, 3.31, 9.76], [8.55, 2.33, 2.53], [4.47, 9.66, 4.79], [5.66, 7.37, 7.71], [2.01, 3.83, 7.27], [10.15, 4.7, 6.5], [0.39, 5.41, 4.04], [5.89, 2.74, 6.68], [4.99, 5.94, 2.86], [2.46, 3.7, 4.85], [3.39, 6.66, 9.44], [4.71, 4.65, 5.32], [4.32, 9.33, 7.32], [8.64, 6.8, 5.98], [4.44, 4.37, 8.06], [2.86, 7.47, 1.77]], "Zr": [[6.88, 7.38, 9.25], [4.22, 4.13, 3.39], [8.18, 7.88, 4.26], [9.95, 0.87, 2.31], [1.63, 0.25, 10.1]]}}, "density": {"method": "The volume that VASP's r²SCAN+rVV10 gave after the learned potential's quench.", "known_error": "It was 4% from the measured density (root mean square) in 45 oxide glasses and dense films.", "g_per_cm3": 7.51}, "thermal_conductivity": {"method": "Calculated by the harmonic theory of Allen and Feldman, in r²SCAN+rVV10 without spin, by our plane-wave PAW DFT code. That relaxed the cell's atoms again at its volume, to 0.003 eV/Å, and found its force constants by perturbation theory, at 500 eV and Γ. They were interpolated to 4×4×4 wavevectors, with the long-ranged forces of the Born charges. A mode's diffusivity sums its couplings to the others by the heat flux, and we gave that sum's delta function a Gaussian's standard deviation of 1.3 meV, which is four spacings of the lower half of the modes. The modes have Bose–Einstein statistics, and the structure is frozen at every temperature. Anharmonicity, the long free paths of sound waves, any electrons' heat and a film's interfaces are left out.", "known_error": "It usually reads low, and it failed its check on films. For about 55 bulk oxide glasses at room temperature, it gave a median 0.8 of the measured value, and 0.65 to 1.1 for eight in ten. About a quarter of those were measured as diffusivities, which we multiplied by our own heat capacities. For 19 oxide and nitride films the median was 0.8 too, but that range was 0.5 to 1.6, and it predicted the changes between one laboratory's films no better than assuming none. In–Zn and In–Ga–Zn oxides read 0.45 to 0.75, and no oxide of Hf or Zr could be checked. Other temperatures are nearly unchecked, and the cold values can be much lower still, as Si₃N₄'s was at 100 K.", "at_300_k_w_per_m_k": 0.947, "along_x_y_and_z_at_300_k_w_per_m_k": [0.936, 0.983, 0.923], "by_temperature_w_per_m_k": {"100 K": 0.404, "150 K": 0.596, "200 K": 0.749, "250 K": 0.864, "300 K": 0.947, "400 K": 1.05, "500 K": 1.11, "600 K": 1.15}}, "dielectric_response": {"method": "Perturbation theory in r²SCAN+rVV10 by our DFT code, on a shifted 2×2×2 mesh, with the ions' part from the harmonic modes at Γ. One soft mode can dominate that part in a cell.", "known_error": "These weren't themselves checked against measurements. In 356 oxide cells both constants were a median 2% above those of a method in VASP, whose static constant erred by about 25% against measured oxides. That one was 1.6 to 1.8 times too high for five of nine films with much La or Zr, and only 0.4 to 0.6 of the four highest measured constants, those of Nb₂O₅, SrTa₂O₆, LaLuO₃ and a bismuth borate.", "electronic_dielectric_constant": 4.12, "static_dielectric_constant": 16.8, "mean_born_charges_e": {"Al": 3.06, "Hf": 4.89, "O": -2.33, "Zr": 4.88}}, "run_times": ["r²SCAN+rVV10 relaxation, perturbation theory with a field and Allen–Feldman sums in our DFT code (99 atoms): 583 s on 16 vCPUs (AMD EPYC)."]}